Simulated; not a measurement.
{"formula": "AgSbO3", "space_group": "Fd-3m", "property": "orbital make-up of the electronic states", "method": {"name": "r²SCAN, with Löwdin's projections of the states", "program": "our DFT code", "known_error": "In our tests on 61 crystals, our DFT code and VASP agreed within 0.05 eV on a centre and 1 point on a share nine times in ten, but another choice of orbitals often changes a share by 10 to 60% of itself, and typically moves a centre by 0.1 eV, or by 0.3 for an early metal's d and 0.7 for a metal's p."}, "notes": ["Our DFT code projects the states on free atoms' orbitals, made orthogonal by Löwdin's method, and our own script averages over energy, so counts and shares are approximate.", "A shell's centre is the mean energy of the middle 80% of its filled states, over all its element's atoms, and its marks are the means around their 10% and 90% points. Its count includes its share of the bonds, so a formally empty shell has one too.", "What a shell has below the lowest energy that is counted, as in the 2s bands of N, O and F, is left out, so its count can be short.", "Energies are from the valence-band top, and states are counted down to −12 eV, or −17 for Sb 5s. A shell may have gaps between its marks, so its centre is a mean and needn't be a level. Weight in a distant band can pull a mark far out, and the centre too.", "The shares of the highest filled and the lowest empty state are means over any states that are degenerate with them. Those within 0.3 eV can differ, since a flatter band nearby can outweigh that state.", "These states are calculated without spin–orbit coupling, which would split Sb 5p.", "The remaining notes are on the crystal's structure and ground state.", "r²SCAN puts Cu's and Ag's filled d levels too high, so such a compound's gap is typically 0.8 to 1.5 eV too narrow, and can close.", "With spin–orbit coupling a gap in r²SCAN is usually too narrow, so it needn't be nearer the real one than the gap without."], "caution": "Some of these results are doubtful; see the notes after them.", "values": {"filled_shells": {"Ag 4d": {"electrons_per_atom": 9.9, "centre_eV": -1.49, "lower_mark_eV": -2.8, "upper_mark_eV": -0.3}, "Sb 5s": {"electrons_per_atom": 0.6, "centre_eV": -8.86, "lower_mark_eV": -9.9, "upper_mark_eV": -5.8}, "Sb 5p": {"electrons_per_atom": 1.1, "centre_eV": -5.38, "lower_mark_eV": -7.7, "upper_mark_eV": -2.6}, "O 2p": {"electrons_per_atom": 5.1, "centre_eV": -3.14, "lower_mark_eV": -6.6, "upper_mark_eV": -0.7}}, "shares_within_0.3_eV_of_the_valence_band_top_percent": {"Ag 4d": 51, "O 2p": 47, "the rest": 2}, "shares_within_0.3_eV_of_the_conduction_band_bottom_percent": {"Sb 5s": 23, "O 2p": 8, "Ag 4d": 5, "the rest": 63}, "shares_of_the_highest_filled_state_percent": {"O 2p": 52, "Ag 4d": 47, "the rest": 1}, "shares_of_the_lowest_empty_state_percent": {"Sb 5s": 24, "Ag 4d": 6, "O 2p": 4, "the rest": 66}}, "structure": {"origin_choice": 2, "cell": {"a": 10.285}, "sites": [["Ag", "16c", 0, 0, 0], ["Sb", "16d", 0.5, 0.5, 0.5], ["O", "48f", 0.4257, 0.125, 0.125]], "relaxed_in": "r²SCAN", "starting_structure": "a measured one from the Crystallography Open Database"}, "ground_state": {"method": "r²SCAN", "program": "our DFT code", "energy_above_hull_meV_per_atom": 0, "magnetic_order": "none"}, "notes_on_the_results": {"notes": ["The rest of the states lies in shells that aren't named, such as most elements' outer s, or in no orbital, as between the atoms. At the conduction-band bottom it is so large that the named shells are a poor description. Most metals' empty p shells aren't projected on, so their neighbours' counts and shares take in part of that weight."]}, "run_times": {"this_property": ["Our DFT code, r²SCAN single point with density of states (20 atoms, 5×5×5 k-mesh, 10×10×10 k-mesh for the density of states): 7 s on 16 vCPUs (AMD EPYC)."]}}